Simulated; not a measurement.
{"compound": "Y(C13H28N3)3", "formula": "C39H84N9Y", "g_per_mol": 768.1, "ligands_with_charges_guessed_from_their_bond_lengths": {"C13H28N3": "CC(C)N=C([N-]C(C)C)N(C(C)C)C(C)C, bound by 2 N in the start"}, "crystal": "This packing is hypothetical. The start is the measured structure of Ce(C13H28N3)3 (at 100 K, Qiao et al., 2018, doi:10.1021/jacs.7b13339; COD 4131937), with its Ce replaced by Y. A real crystal of the compound, if there is one, may pack or join in another way, which would probably make it less volatile. As it's used here, it's in P2_1/c and is made of molecules, with 4 C39H84N9Y in a primitive cell.", "method": "Plane-wave PAW DFT in VASP 6.6.1, at 520 eV, without spin–orbit coupling. rev-vdW-DF2 relaxed the crystal, with its cell and in its starting symmetry unless a mode at Γ proved clearly unstable, and the free molecule. r²SCAN-D4, r²SCAN+rVV10 and, in all but the dearest crystals, PBE0-D4 are single points on those structures. The compound is taken to stay this crystal and to evaporate whole: melting, other crystal forms, the loss of a ligand and decomposition weren't calculated, so a value doesn't show that it can be sublimed. Each molecule is in a cube that keeps it over 9 Å from its images, with a dipole correction. The crystal's k-mesh is 2×1×1 for its energies, in a primitive cell of 13.1×18.6×19.6 Å, and repeats over at least 10.5 Å for its relaxation. PBE0's exact exchange is cut off at 7 Å in both phases. No larger or smaller molecule was tried in the vapour. Its vibrations weren't calculated, so it has no vapour pressure, and the crystal's stability is untested.", "known_errors": ["In a check against measurements, rev-vdW-DF2 met our marks for enthalpies and temperatures, but missed our mark for changes between like compounds. They're mostly halides, carbonyls, cyclopentadienyls and β-diketonates, with no amide or alkoxide. Some vibrations, single points and gases' shapes were redone after its first scores.", "On 69 measured crystals the enthalpy's mean error was 13% in rev-vdW-DF2, 13% in r²SCAN-D4, 19% in r²SCAN+rVV10 and 11% in PBE0-D4, with biases of +8%, +3%, +17% and +3%. Part of that is the measurements', as two of one compound differ by 13% on average, in the 39 that have several. In rev-vdW-DF2 the change between 92 like pairs was off by 14 kJ/mol (81% of its mean size), with the right sign in 40 of the 53 changes of 10 kJ/mol or more.", "On 29, the kelvins at which a measured pressure is reached were off by 8%, 12%, 8% and 12%, in that order of methods, and the pressures by a mean 1.0, 1.6, 1.0 and 1.7 powers of ten. For the 16 metal-organics, hypothetical packings included, log10 of the calculated pressure over the measured one averaged +1.2, +1.9, +0.1 and +2.4, and 9 M(acac)3's entropies of sublimation were 12 to 20% too high, which r²SCAN+rVV10's high enthalpies offset.", "Hypothetical packings were off by 24% in 25 enthalpies and 15% in 6 temperatures, in rev-vdW-DF2. The worst temperature, ZrBr4's, was off by -44%.", "A second DFT program, our DFT code, repeated 44 early crystals' static energies on the same structures. It differed by a mean 1.5% in r²SCAN+rVV10, but was always lower in rev-vdW-DF2: by 4 to 7% for compounds with carbon, and by up to 18% for halides.", "In small crystals, 680 eV (six tested) or finer grids (five) moved the static energies by 0.6% at most. Another 3 Å on the least vacuum and the mesh's least repeat (eleven) moved them by up to 0.3%, or 2% in SbI3. A larger cell for the vibrations moved six crystals' entropies by up to 1.6%, and their lowest optical modes by up to 7%, but in 39 whose first cell had forces of over 0.04 eV/Å it moved the entropy by up to 6%, and in 17 of those a low mode by 10 to 58%. ", "For a random 30 early molecules of over 35 atoms, a longer search of the gas's shapes, from another seed, gained at most 0.6 kJ/mol (0.3% of the static energy). "], "spin": {"net_unpaired_electrons": "0", "about": "No other spin of the crystal's own molecule was calculated."}, "sublimation": [{"change": "Y(C13H28N3)3, crystal → Y(C13H28N3)3, gas", "static_energy_kJ_per_mol": {"rev-vdW-DF2": 181.6, "r²SCAN-D4": 153.1, "r²SCAN+rVV10": 188.3, "PBE0-D4": 141.3, "range": "47.0 kJ/mol, 28% of their mean size"}, "enthalpy_at_298_K_kJ_per_mol_guessed_as_2RT_less": {"rev-vdW-DF2": 176.7, "r²SCAN-D4": 148.2, "r²SCAN+rVV10": 183.4, "PBE0-D4": 136.3, "range": "47.1 kJ/mol, 29% of their mean size"}}], "parts_of_the_first_static_energy_kJ_per_mol": {"parting_the_rigid_molecules_in_rev-vdW-DF2": 189.8, "their_relaxing_in_the_gas_in_rev-vdW-DF2": -8.1, "the_D4_term_of_r²SCAN-D4": 120.0, "the_D4_term_of_PBE0-D4": 179.7}, "in_rev-vdW-DF2": {"mean_bonds_Å": {"relaxed_crystal": {"Y–N": 2.386}, "gas": {"Y–N": 2.382}}, "crystal": {"density_g_per_cm3": 1.135, "short_contacts_between_molecules_Å": {"H···H": 2.09, "C···H": 2.77, "C···C": 3.45}, "space_group": "P2_1/c", "hall_symbol": "-P 2ybc", "cell_Å_and_degrees": [13.112, 19.643, 18.604, 90.0, 110.264, 90.0], "fractional_sites": "Y 0.6574 0.8814 0.2961; N 0.8898 0.7458 0.4429; N 0.7862 0.0195 0.1756; N 0.3395 0.8840 0.3025; N 0.7706 0.7808 0.3165; N 0.7542 0.8354 0.4191; N 0.6768 0.9219 0.1813; N 0.7663 0.9773 0.2923; N 0.5131 0.9369 0.3202; N 0.4744 0.8383 0.2530; C 0.7540 0.6530 0.4235; C 0.9508 0.6248 0.4523; C 0.0787 0.7806 0.4537; C 0.0336 0.7634 0.5732; C 0.8149 0.0261 0.0480; C 0.9654 0.9854 0.1673; C 0.6808 0.1257 0.1237; C 0.8798 0.1357 0.2035; C 0.2487 0.9056 0.1623; C 0.1548 0.8349 0.2340; C 0.3428 0.8193 0.4190; C 0.2533 0.9348 0.3928; C 0.8847 0.7922 0.2367; C 0.7595 0.6926 0.2204; C 0.8091 0.9027 0.5382; C 0.6416 0.8300 0.4996; C 0.4936 0.9462 0.0908; C 0.6091 0.8546 0.0633; C 0.8410 0.0576 0.3989; C 0.9483 0.9554 0.3852; C 0.4816 0.0542 0.2729; C 0.5482 0.0302 0.4139; C 0.5017 0.7218 0.3017; C 0.4122 0.7440 0.1608; C 0.8708 0.6763 0.4648; C 0.9883 0.7836 0.4887; C 0.8417 0.9908 0.1258; C 0.7761 0.0931 0.1881; C 0.2351 0.8931 0.2395; C 0.3425 0.8897 0.3827; C 0.8327 0.7431 0.2781; C 0.7575 0.8366 0.4982; C 0.6098 0.9244 0.1002; C 0.8659 0.0097 0.3422; C 0.4773 0.0041 0.3349; C 0.4271 0.7700 0.2415; C 0.8040 0.7864 0.3930; C 0.7433 0.9734 0.2160; C 0.4408 0.8866 0.2909; H 0.6948 0.6891 0.4314; H 0.7413 0.6034 0.4467; H 0.7368 0.6469 0.3616; H 0.9394 0.6210 0.3908; H 0.9377 0.5738 0.4724; H 0.0357 0.6391 0.4835; H 0.1145 0.7293 0.4583; H 0.1447 0.8163 0.4837; H 0.0470 0.7948 0.3927; H 0.9726 0.7681 0.6014; H 0.1024 0.7969 0.6035; H 0.0646 0.7109 0.5807; H 0.7274 0.0245 0.0146; H 0.8581 0.0002 0.0145; H 0.8411 0.0796 0.0538; H 0.0050 0.0356 0.1790; H 0.0022 0.9566 0.1316; H 0.9834 0.9583 0.2221; H 0.6970 0.1301 0.0697; H 0.6657 0.1774 0.1408; H 0.6061 0.0956 0.1129; H 0.9490 0.1156 0.2513; H 0.8640 0.1880 0.2186; H 0.9044 0.1395 0.1528; H 0.3046 0.9483 0.1653; H 0.1689 0.9188 0.1197; H 0.2798 0.8606 0.1415; H 0.1838 0.7869 0.2173; H 0.0750 0.8469 0.1910; H 0.1423 0.8264 0.2888; H 0.2655 0.7921 0.3919; H 0.3556 0.8246 0.4807; H 0.4088 0.7876 0.4136; H 0.2545 0.9866 0.3706; H 0.2665 0.9390 0.4543; H 0.1713 0.9135 0.3650; H 0.8214 0.8229 0.1944; H 0.9313 0.7641 0.2071; H 0.9405 0.8277 0.2776; H 0.7236 0.6546 0.2481; H 0.8062 0.6653 0.1903; H 0.6924 0.7199 0.1772; H 0.8934 0.9087 0.5400; H 0.8096 0.9045 0.5975; H 0.7618 0.9467 0.5072; H 0.5898 0.8700 0.4632; H 0.6400 0.8353 0.5582; H 0.6064 0.7801 0.4771; H 0.4931 0.9975 0.1149; H 0.4578 0.9103 0.1211; H 0.4423 0.9472 0.0297; H 0.6919 0.8384 0.0687; H 0.5589 0.8554 0.0020; H 0.5749 0.8159 0.0916; H 0.7810 0.0968 0.3690; H 0.9154 0.0831 0.4361; H 0.8071 0.0284 0.4361; H 0.9120 0.9226 0.4180; H 0.0233 0.9785 0.4251; H 0.9705 0.9229 0.3446; H 0.4582 0.1057 0.2847; H 0.4263 0.0385 0.2158; H 0.5650 0.0562 0.2712; H 0.5495 0.9943 0.4597; H 0.5186 0.0799 0.4264; H 0.6324 0.0369 0.4154; H 0.4696 0.6695 0.2950; H 0.5829 0.7208 0.2964; H 0.5115 0.7394 0.3599; H 0.3607 0.7782 0.1159; H 0.3746 0.6929 0.1516; H 0.4917 0.7399 0.1531; H 0.8831 0.6763 0.5272; H 0.9630 0.8374 0.4860; H 0.8117 0.9379 0.1147; H 0.7542 0.0955 0.2402; H 0.1975 0.9401 0.2522; H 0.4211 0.9137 0.4150; H 0.8985 0.7145 0.3213; H 0.8060 0.7930 0.5300; H 0.6422 0.9624 0.0699; H 0.9037 0.0396 0.3078; H 0.3919 0.0016 0.3327; H 0.3470 0.7710 0.2490"}, "gas": {"Y(C13H28N3)3": {"search": "The learned potential OrbMol-v2 relaxed 40 shaken starts, with any groups turned, and no other isomer tried. DFT relaxed the shape that it has in the crystal's start, and the potential's lowest. They ended within 0.3 kJ/mol.", "ligand_atoms_at_bonding_distance": "Y has 6 N", "dipole_D": 0.85, "structure_Å": "Y -0.085 0.044 -0.006; N -0.261 -3.930 -1.480; N 3.250 2.310 -1.255; N -2.874 1.417 2.868; N -0.526 -1.529 -1.769; N -0.092 -2.305 0.312; N 0.885 1.806 -1.273; N 2.243 0.496 -0.012; N -0.637 0.812 2.163; N -2.239 0.940 0.569; C -2.745 -3.881 -1.588; C -1.460 -5.133 -3.354; C 1.930 -4.573 -2.496; C 0.845 -6.108 -0.813; C 3.813 3.922 -3.140; C 4.453 1.478 -3.284; C 3.743 4.315 0.160; C 5.621 2.726 -0.435; C -2.765 3.763 2.051; C -4.958 2.849 2.881; C -4.215 -0.521 3.694; C -3.146 1.046 5.358; C 0.896 -0.872 -3.664; C -1.604 -0.927 -3.891; C 0.987 -3.421 2.229; C -1.472 -2.918 2.238; C -0.365 3.830 -0.695; C -0.264 3.021 -3.076; C 3.833 -0.414 1.633; C 3.419 -1.589 -0.553; C 1.037 2.402 2.980; C 0.655 0.228 4.183; C -3.854 -0.673 -0.312; C -3.899 1.714 -1.069; C -1.470 -4.665 -1.890; C 1.009 -4.655 -1.266; C 3.456 2.497 -2.702; C 4.113 2.863 -0.196; C -3.428 2.774 3.006; C -3.039 0.434 3.960; C -0.392 -1.583 -3.221; C -0.271 -3.300 1.361; C 0.498 3.131 -1.752; C 3.502 -0.228 0.149; C -0.007 1.343 3.366; C -3.615 0.780 0.112; C -0.312 -2.596 -0.986; C 2.134 1.544 -0.850; C -1.924 1.077 1.865; H -2.788 -3.574 -0.533; H -3.618 -4.517 -1.797; H -2.823 -2.978 -2.208; H -1.499 -4.279 -4.047; H -2.340 -5.769 -3.546; H -0.564 -5.724 -3.587; H 1.519 -5.136 -3.347; H 2.924 -4.987 -2.259; H 2.062 -3.528 -2.809; H 0.221 -6.195 0.090; H 1.838 -6.520 -0.575; H 0.408 -6.743 -1.599; H 3.079 4.658 -2.781; H 3.828 3.967 -4.240; H 4.809 4.229 -2.787; H 5.484 1.678 -2.961; H 4.430 1.516 -4.386; H 4.183 0.458 -2.973; H 4.016 5.019 -0.639; H 4.270 4.624 1.077; H 2.661 4.400 0.343; H 5.913 1.685 -0.631; H 6.160 3.066 0.463; H 5.967 3.346 -1.276; H -1.670 3.748 2.152; H -3.118 4.780 2.280; H -3.012 3.544 1.003; H -5.290 2.600 1.861; H -5.300 3.871 3.112; H -5.459 2.164 3.581; H -5.182 0.004 3.736; H -4.232 -1.328 4.445; H -4.120 -0.982 2.700; H -4.077 1.620 5.493; H -2.296 1.706 5.589; H -3.152 0.235 6.102; H 0.897 0.169 -3.301; H 0.986 -0.867 -4.763; H 1.783 -1.375 -3.249; H -1.505 -0.949 -4.988; H -1.686 0.127 -3.576; H -2.543 -1.433 -3.621; H 1.870 -3.699 1.632; H 0.851 -4.181 3.015; H 1.199 -2.457 2.720; H -1.320 -1.909 2.658; H -1.602 -3.629 3.071; H -2.401 -2.904 1.648; H 0.206 3.973 0.236; H -1.246 3.213 -0.461; H -0.708 4.818 -1.047; H 0.343 2.530 -3.853; H -0.559 4.017 -3.444; H -1.180 2.424 -2.937; H 3.892 0.552 2.158; H 4.795 -0.936 1.758; H 3.052 -1.018 2.122; H 2.560 -2.159 -0.164; H 4.338 -2.178 -0.393; H 3.279 -1.458 -1.637; H 1.561 2.789 3.870; H 0.562 3.250 2.463; H 1.781 1.961 2.295; H -0.069 -0.549 4.473; H 1.114 0.631 5.100; H 1.449 -0.252 3.589; H -4.876 -0.817 -0.699; H -3.137 -0.956 -1.101; H -3.706 -1.358 0.537; H -3.754 2.772 -0.801; H -4.934 1.589 -1.426; H -3.220 1.483 -1.907; H -1.516 -5.579 -1.264; H 1.522 -4.116 -0.452; H 2.478 2.257 -3.150; H 3.872 2.261 0.695; H -3.176 3.120 4.029; H -2.124 -0.181 3.943; H -0.328 -2.637 -3.545; H -0.483 -4.286 0.905; H 1.396 3.752 -1.911; H 4.323 0.337 -0.327; H -0.773 1.835 3.997; H -4.308 1.020 0.937"}}}, "run_times": ["r²SCAN single point on a molecule, to choose its spin, in VASP (133 atoms): 208 s on 32 vCPUs (Intel Xeon).", "rev-vdW-DF2 relaxation of a crystal and its cell in VASP (532 atoms): 9,237 s on 32 vCPUs (Intel Xeon).", "single points on a crystal, up to r²SCAN+rVV10, in VASP (532 atoms): 2,860 s on 32 vCPUs (Intel Xeon).", "single points on a crystal, up to PBE0, in VASP (532 atoms): 16,619 s on 32 vCPUs (AMD EPYC).", "rev-vdW-DF2 single point on a molecule in its crystal's shape, in VASP (133 atoms): 323 s on 32 vCPUs (Intel Xeon).", "a search of a molecule's shapes, with the learned potential OrbMol-v2 (133 atoms): 1,301 s on 8 vCPUs (AMD EPYC).", "rev-vdW-DF2 relaxation of a molecule in VASP, 2 runs (133 atoms): 2,781 to 3,789 s each on 32 vCPUs (AMD EPYC).", "single points on a molecule, up to r²SCAN+rVV10, in VASP (133 atoms): 1,411 s on 32 vCPUs (AMD EPYC).", "single points on a molecule, up to PBE0, in VASP (133 atoms): 5,575 s on 32 vCPUs (AMD EPYC)."]}